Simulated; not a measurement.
{"formula": "Cu2NiSn", "space_group": "Fm-3m", "property": "relaxed structure and ground state", "method": {"name": "BLYP", "program": "dft", "in_general": "The crystal is relaxed with density functional theory in a plane-wave PAW code, using BLYP, a GGA functional, with spin. DFT starts from a learned potential's guess (PET-MAD or PET-OMat) where that lies near the starting structure, and from the starting structure too where the guess goes far. A few collinear magnetic orders are tried wherever a moment survives, and the relaxation keeps the starting symmetry unless such an order lowers it. All this is at 0 K, for perfectly ordered crystals, without zero-point energy, spin–orbit coupling, a Hubbard U or long-range dispersion forces."}, "values": {"volume_Å3_per_atom": 15.0, "density_g_per_cm3": 8.43, "formation_energy_eV_per_atom": 0.165, "band_gap_eV": 0.0, "magnetic_order": "none"}, "structure": {"cell": {"a": 6.214}, "sites": [["Cu", "8c", 0.25, 0.25, 0.25], ["Ni", "4a", 0, 0, 0], ["Sn", "4b", 0.5, 0.5, 0.5]], "relaxed_in": "BLYP", "starting_structure": "a calculated one from the Materials Project", "before_relaxation": {"space_group": "Fm-3m", "cell": {"a": 6.051}, "sites": [["Cu", "8c", 0.25, 0.25, 0.25], ["Ni", "4a", 0, 0, 0], ["Sn", "4b", 0.5, 0.5, 0.5]]}}, "notes_on_the_results": {"notes": ["Relaxed Cu₂NiSn: space group Fm-3m, 4 atoms in the primitive cell, 15.00 Å³ per atom, 8.43 g/cm³", "Neighbours: Cu has 4 Sn at 2.69 Å, 4 Ni at 2.69 Å and 6 Cu at 3.11 Å. Ni has 8 Cu at 2.69 Å and 6 Sn at 3.11 Å. Sn has 8 Cu at 2.69 Å and 6 Ni at 3.11 Å.", "Formation energy: 0.165 eV per atom, from fcc Cu (space group Fm-3m), ferromagnetic fcc Ni (space group Fm-3m) and grey Sn (space group Fd-3m).", "Magnetism: no moments. No lower state came from starting with parallel or opposed spins.", "Band gap (BLYP): none, so it is a metal. The density of states at the Fermi level, averaged over about 0.1 eV, is 0.48 per eV per atom."]}, "run_times": {"this_calculation": ["The learned potential PET-OMat, first guess at the structure, which DFT may not use (4 atoms): 7 s on 4 vCPUs (Intel Xeon).", "BLYP single point, 7 runs: from 3 s (4 atoms, 6×6×6 k-mesh, spin-polarised) to 10 s (8 atoms, 256 k-points, spin-polarised, light settings) on 4 vCPUs (AMD EPYC), summing to 32 s.", "BLYP relaxation, 2 runs (4 atoms): 4 s (9×9×9 k-mesh, 5 steps) and 6 s (15×15×15 k-mesh, 4 steps) on 4 vCPUs (AMD EPYC).", "BLYP single point with band energies (4 atoms, 9×9×9 k-mesh, bands at 132 k-points): 6 s on 4 vCPUs (AMD EPYC).", "Together these used 3.7 vCPU-minutes."]}}